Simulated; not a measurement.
{"formula": "Mn3Si", "space_group": "Fm-3m", "property": "relaxed structure and ground state", "method": {"name": "BLYP", "program": "dft", "in_general": "The crystal is relaxed with density functional theory in a plane-wave PAW code, using BLYP, a GGA functional, with spin. DFT starts from a learned potential's guess (PET-MAD or PET-OMat) where that lies near the starting structure, and from the starting structure too where the guess goes far. A few collinear magnetic orders are tried wherever a moment survives, and the relaxation keeps the starting symmetry unless such an order lowers it. All this is at 0 K, for perfectly ordered crystals, without zero-point energy, spin–orbit coupling, a Hubbard U or long-range dispersion forces."}, "structure": {"cell": {"a": 5.719}, "sites": [["Mn", "4a", 0, 0, 0], ["Mn", "8c", 0.25, 0.25, 0.25], ["Si", "4b", 0.5, 0.5, 0.5]], "relaxed_in": "BLYP", "starting_structure": "a measured one from the Crystallography Open Database", "before_relaxation": {"space_group": "Fm-3m", "cell": {"a": 5.722}, "sites": [["Mn", "4a", 0, 0, 0], ["Mn", "8c", 0.25, 0.25, 0.25], ["Si", "4b", 0.5, 0.5, 0.5]]}}, "values": {"volume_Å3_per_atom": 11.69, "density_g_per_cm3": 6.85, "formation_energy_eV_per_atom": -0.147, "band_gap_eV": 0.0, "magnetic_order": "ferrimagnetic", "net_spin_moment_μB_per_formula_unit": 1.01, "largest_atomic_spin_moment_μB": 2.51}, "measured": ["Measured at an unlisted temperature: a = 5.722 Å (Acta Chemica Scandinavica, 1960; COD 9015794). The relaxed volume is 0.2% smaller."], "notes_on_the_results": {"notes": ["Relaxed Mn₃Si: space group Fm-3m, 4 atoms in the primitive cell, 11.69 Å³ per atom, 6.85 g/cm³", "Neighbours: Mn1 has 8 Mn at 2.48 Å and 6 Si at 2.86 Å. Mn2 has 10 Mn (4 at 2.48 and 6 at 2.86 Å) and 4 Si at 2.48 Å. Si has 14 Mn (8 at 2.48 and 6 at 2.86 Å).", "Formation energy: −0.147 eV per atom, from α-Mn (space group I-43m, taken as ferrimagnetic, unlike the real metal) and Si (space group Fd-3m).", "Magnetism: ferrimagnetic, with a net moment of 1.01 μB per formula unit (μ₀M = 0.252 T). Spins are opposed in all of the Mn1–Mn2 pairs at 2.48 Å and in none of the Mn2–Mn2 pairs at 2.86 Å. The moments within atomic spheres, whose radii are about 0.4 of each atom's shortest bond and so grow with it, are Mn1 2.51, Mn2 −0.79, Si 0.04 μB.", "This is the lowest state found from 14 collinear starts. On the structure relaxed from parallel spins, rougher runs with fewer k-points give the states these energies in meV per Mn, by the share of Mn1–Mn1 pairs that are opposed: parallel on Mn1 with Mn2 opposed, 0; half at 4.04 Å and 2/3 at 5.72 Å, +7.1; half at 4.04 Å and all at 5.72 Å, +10.7; 2/3 at 4.04 Å and none at 5.72 Å, +21. With each relaxed and with the full k-points, the best other state of short period whose large spins aren't parallel lies 8.5 meV per Mn higher. An order that turns over less often, as with two layers up and two down, or unevenly, as with one spin in four, lies closer to parallel spins, at +4.1 meV per Mn with the full k-points, but isn't counted as the best other state. The list leaves out the state without moments, which lies at +177.", "Band gap (BLYP): none, so it is a metal. The density of states at the Fermi level, averaged over about 0.1 eV, is 0.63 per eV per atom. Its spin polarisation is 94%, in favour of the majority spin. It isn't a half-metal: the minority spin has a gap of 0.49 eV, but the Fermi level lies 0.07 eV below it."]}, "run_times": {"this_calculation": ["BLYP single point, 7 runs (spin-polarised): from 4 s (4 atoms, 9×9×9 k-mesh, light settings) to 55 s (8 atoms, 432 k-points, light settings) on 4 vCPUs (AMD EPYC), summing to 2.1 min.", "BLYP single point (16 atoms, 216 k-points, spin-polarised, light settings): 18 s on 16 vCPUs (Intel Xeon).", "BLYP relaxation, 2 runs (4 atoms, spin-polarised, 5 steps): 5 s (1,024 k-points) and 11 s (17×17×17 k-mesh) on 4 vCPUs (AMD EPYC).", "BLYP relaxation, 3 runs (spin-polarised): from 7 s (8 atoms, 500 k-points, 6 steps) to 9 s (16 atoms, 210 k-points, 7 steps) on 16 vCPUs (AMD EPYC), summing to 23 s.", "BLYP single point, 9 runs (light settings): from 4 s (4 atoms, 864 k-points, spin-polarised) to 29 s (8 atoms, 432 k-points, spin-polarised) on 4 vCPUs, summing to 93 s.", "BLYP single point, 2 runs (spin-polarised): 9 s (8 atoms, 3,456 k-points) and 23 s (16 atoms, 1,728 k-points) on 16 vCPUs (AMD EPYC).", "BLYP single point with band energies, 2 runs (4 atoms, 6,912 k-points, spin-polarised): 8 s (bands at 5 k-points) and 9 s (bands at 145 k-points) on 4 vCPUs (AMD EPYC).", "Together these used 36 vCPU-minutes."]}}